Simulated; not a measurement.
{"formula": "Rb2Te3", "space_group": "Immm", "property": "effective masses", "method": {"name": "r²SCAN+rVV10 without spin–orbit coupling or phonons, as the bare bands' conductivity masses, averaged over each edge's carriers at 300 K", "program": "The DFT code and BoltzTraP2 26.3.1", "known_error": "In our tests against HSE06 with spin–orbit coupling, r²SCAN's mean masses were 8% off for the electrons of 12 semiconductors and 13% off for the holes of nine, which were mostly too light."}, "notes": ["A carrier's mass is the harmonic mean over directions.", "The distance to the next band is the least at one k-point, among the states within 0.1 eV of the edge.", "Spin–orbit coupling on its heavy atoms can change the masses markedly.", "Coordinates of k are in the reciprocal axes of the conventional cell.", "The remaining notes are on the crystal's structure and ground state.", "Without spin–orbit coupling, a narrow gap in r²SCAN+rVV10 of a compound of Sb, Te, Hg or Tl can be too wide as well as too narrow."], "caution": "Some of these results are doubtful; see the notes after them.", "values": {"electron_mass_mₑ": 0.25, "electron_masses_by_direction_mₑ": {"along a": 0.12, "along b": 0.28, "along c": 6.1}, "electron_density_of_states_mass_mₑ": 0.75, "effective_density_of_conduction_states_at_300_K_per_cm3": 1.6e+19, "conduction_bottom_at": "near k = (0, 0.5, 0)", "distance_to_the_next_conduction_band_eV": 0.78, "hole_mass_mₑ": 1.3, "hole_masses_by_direction_mₑ": {"along b": 0.89, "along a": 0.96, "along c": 11}, "hole_density_of_states_mass_mₑ": 3.2, "effective_density_of_valence_states_at_300_K_per_cm3": 1.4e+20, "valence_top_at": "near k = (0, 0.58, 0)", "distance_to_the_next_valence_band_eV": 0.21}, "structure": {"cell": {"a": 4.364, "b": 8.534, "c": 10.484}, "sites": [["Rb", "4i", 0, 0, 0.2905], ["Te", "2b", 0, 0.5, 0.5], ["Te", "4g", 0, 0.2523, 0]], "relaxed_in": "r²SCAN+rVV10", "starting_structure": "a calculated one from the Alexandria database"}, "ground_state": {"method": "r²SCAN+rVV10", "program": "dft", "energy_above_hull_meV_per_atom": 0, "magnetic_order": "none"}, "notes_on_the_results": {"notes": ["HSE06 puts the valence top near k = (0.17, 0.5, 0.33), so the holes' masses may differ from these."]}, "run_times": {"this_property": ["r²SCAN+rVV10 single point with band energies, 2 runs (5 atoms, 135 k-points): 11 s (bands at 2 k-points) and 17 s (bands at 54 k-points) on 4 vCPUs (Intel Xeon).", "r²SCAN+rVV10 single point with band energies, 5 runs (5 atoms, 135 k-points): from 8 s (bands at 261 k-points) to 19 s (bands at 269 k-points) on 16 vCPUs (Intel Xeon), summing to 57 s.", "BoltzTraP2, band interpolation and Boltzmann transport (5 atoms, 3 bands, 811 irreducible k-points): 28 s on 4 vCPUs (AMD EPYC).", "Together these used 19 vCPU-minutes."]}}